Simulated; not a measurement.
{"formula": "AlN", "crystal": "AlN", "space_group": "P6_3mc", "property": "how much a point defect lowers the lattice thermal conductivity", "of": {"defect": "Gd on Al's site", "site": "2b (0.3333, 0.6667, 0.0017)", "charge": 0, "unpaired_electrons": 0, "guest's_distance_from_that_site_in_r²SCAN_Å": 0.04, "masses_amu": {"Gd": 157.2, "Al": 27.0}, "1e20_per_cm3_as_percent_of_the_atoms": 0.1}, "series": ["Defects on Al's site in AlN, at a charge of 0, as scatterers of heat", "Gd on Al's site in AlN, at each charge, as a scatterer of heat", "Gd on Al's site in different crystals, at a charge of 0, as a scatterer of heat"], "method": {"programs": "VASP 6.6.1 for the forces, phono3py 4.13 for three-phonon scattering and the Boltzmann equation, FourPhonon 1.3 for four-phonon scattering, and our own scripts for the sum over the three lowest branches, isotope scattering (by Tamura's formula), relaxations, force constants and T-matrix", "steps": ["The defect's spin and starting structure were taken from a separate search of ours in VASP, among several structures. By that search's energies in r²SCAN, set against HSE06's band edges, this is its stable charge for Fermi levels from 0.56 to 5.6 eV above the valence-band top, in a gap of 5.6 eV.", "It was relaxed in r²SCAN in supercells of 72 and 192 sites, and from r²SCAN's structure in HSE06 and in PBEsol in 72, each at that method's own lattice constants. Since one k-point can distort a defect in the small supercell, r²SCAN relaxed it there with 3 symmetric ones, and the force that one alone then leaves was taken out of the other two methods' relaxations. Its distances and stretching constants are given for the large supercell in r²SCAN, and for the small one in the other two.", "In each of those, force constants were calculated for the guest and its first neighbours, and for any far-moved or spin-bearing atoms and their neighbours, by moves of ±0.02 Å, with symmetry used for equivalent atoms. In r²SCAN's small supercell that was done for the nearest 18 atoms, out to about the second neighbours, and every method takes the outer ones' part from there. HSE06 and PBEsol take the change from the small supercell to the large one from r²SCAN. Further out, to about 9 Å, the change in the force constants comes from the defect's strain and the pure crystal's third-order constants.", "Each phonon's rate of scattering is the T-matrix's, which holds to all orders for one defect in an endless crystal (after Mingo and others, 2010). It's averaged over the defect's orientations, multiplied by the concentration, and added to the phonon's other rates. A rate that is given for a frequency is a weighted mean over the phonons within about 12% of it, each scaled to it as the fourth power (or within about 20% and as the square, for the pure crystal's). So near a sharp resonance it can be far from the rate at that very frequency. Mass and bonds interfere, so their separate parts don't add up to the whole. A resonance here is a frequency at which one scattering channel's phase shift rises through an odd multiple of π/2, where that channel scatters as strongly as it can. It may be sharp or very broad, and is counted only if the shift goes on by at least 0.1π before it falls back. The shifts are found with the crystal's spectrum smoothed over about 0.2% of its highest frequency, so a resonance that needs a sharper feature of that spectrum, such as a flat band's edge, isn't counted. In 200 tests on coarser grids of frequencies and wavevectors, 96% gave the same result within 3%. In the others the lowest resonance moved by up to 60%, or was found on only one grid.", "The pure crystal was relaxed in each method, at 0 K and with no thermal expansion. HSE06's was relaxed in r²SCAN with the hybrid's change in the forces and stress added, as found in a supercell of 72 atoms.", "Its harmonic force constants come from moving each atom by ±0.02 Å, in r²SCAN in a supercell of 192 atoms. HSE06's and PBEsol's are those, plus the method's own difference from r²SCAN in 72 atoms. Each supercell has one k-point, away from Γ, and a cutoff of 420 eV. The dipoles' long-range part has VASP's Born charges in PBEsol, and the electronic permittivity in r²SCAN from our DFT code. It's multiplied by 1.01 in HSE06 and 0.92 in PBEsol, as fitted to their distant force constants.", "Its third- and fourth-order constants were fitted to the forces in small, randomly shaken supercells, in r²SCAN and in PBEsol. HSE06 has no fit of its own. It takes r²SCAN's, with the third order multiplied by 0.99, the ratio of the two methods' cubic forces in one shaken supercell.", "The conductivity is the lattice's alone, with three-phonon, four-phonon and natural isotope scattering, and is a mean over directions unless one is named. Relaxation times were summed over a mesh of 10,625 wavevectors, except in the three lowest branches, which our own script summed over 6,000 distinct ones that crowd towards Γ. There the three- and four-phonon rates are interpolated, with the three-phonon ones near Γ calculated on meshes two and four times as fine. For longer waves than were calculated, both are taken to fall as the square of the frequency. What the full solution of the Boltzmann equation adds to the relaxation times' result was taken from a mesh of 2,025 wavevectors, and the tunnelling between branches was added."], "known_error": "This method missed our pass mark against measurements at 300 K. For 11 impurities that give few free carriers, r²SCAN's added thermal resistivity is typically off by a factor of 1.6, either way, where the mark was 1.5. The worst three are off by 2.5 to 3, and the conductivity itself typically by 22%. Of 21 pairs of their samples that differ clearly, 15 are in the right order. A twelfth impurity gave no result. The change in the force constants is cut off beyond the nearest atoms, in every method alike. Against r²SCAN's own forces for a frozen sound wave, on ten dopants, that put the bonds' part of the scattering off by about 10% in the middle of the acoustic band, and by a typical factor of 1.5 (2.7 at worst) at the lowest frequencies tested, either way. Against published calculations of 12 defects, r²SCAN's added resistivity is within 40% for nine. For three shallow dopants it's about two to four times smaller than theirs, which we haven't explained."}, "results": {"r²SCAN": {"mean_conductivity_at_300_K_W_per_m_K": {"pure": 339, "1e17 per cm³": 335, "1e18 per cm³": 312, "1e19 per cm³": 240, "1e20 per cm³": 110, "1e21 per cm³": 28.6}, "defects_per_cm3_that_lower_it_by": {"a tenth": 1.4e+18, "half": 3.6e+19}, "with_1e20_defects_per_cm3": {"fall_at_300_K_percent": 67, "added_thermal_resistivity_at_300_K_m_K_per_kW": 6.1, "conductivity_at_300_K_with_part_of_the_scattering_W_per_m_K": {"the change of mass alone": 123, "the change of the bonds alone": 168}, "other_conductivities_W_per_m_K": {"across c, at 300 K": {"pure": 347, "with_defects": 110}, "along c, at 300 K": {"pure": 324, "with_defects": 112}, "at 200 K": {"pure": 724, "with_defects": 136}, "at 400 K": {"pure": 219, "with_defects": 92.1}, "at 600 K": {"pure": 129, "with_defects": 68.7}, "with boundaries that limit free paths to 20 nm, at 300 K": {"pure": 36.8, "with_defects": 28.7}, "with boundaries that limit free paths to 100 nm, at 300 K": {"pure": 103, "with_defects": 57.7}, "with boundaries that limit free paths to 1000 nm, at 300 K": {"pure": 227, "with_defects": 82.5}}, "below_which_half_of_the_heat_is_carried_by_relaxation_times_at_300_K": {"frequency_THz": {"pure": 5.4}, "free_path_nm": {"pure": 280}}, "mean_scattering_rates_of_phonons_at_300_K_per_ns": {"2 THz": {"by_the_defects": 12, "by_their_mass_alone": 4.4, "by_their_bonds_alone": 0.84, "in_the_pure_crystal": 3.2}, "3 THz": {"by_the_defects": 770, "by_their_mass_alone": 56, "by_their_bonds_alone": 5.6, "in_the_pure_crystal": 7.0}, "4 THz": {"by_the_defects": 170, "by_their_mass_alone": 490, "by_their_bonds_alone": 29, "in_the_pure_crystal": 13}, "6 THz": {"by_the_defects": 83, "by_their_mass_alone": 100, "by_their_bonds_alone": 210, "in_the_pure_crystal": 32}, "8 THz": {"by_the_defects": 97, "by_their_mass_alone": 57, "by_their_bonds_alone": 93, "in_the_pure_crystal": 63}, "12 THz": {"by_the_defects": 86, "by_their_mass_alone": 74, "by_their_bonds_alone": 31, "in_the_pure_crystal": 150}}}, "lowest_resonance": {"frequency_THz": 3.0}, "the_guest's_neighbours": [{"to": "3 N", "distance_Å": 2.18, "stretching_constant_eV_per_Å2": 12.2}, {"to": "1 N", "distance_Å": 2.22, "stretching_constant_eV_per_Å2": 9.6}], "Al's_neighbours_in_the_pure_crystal": [{"to": "3 N", "distance_Å": 1.89, "stretching_constant_eV_per_Å2": 9.0}, {"to": "1 N", "distance_Å": 1.9, "stretching_constant_eV_per_Å2": 8.2}], "principal_stiffnesses_against_moving_that_atom_alone_eV_per_Å2": {"Gd": [21.4, 25.3, 25.3], "Al in the pure crystal": [20.8, 23.0, 23.0]}}, "HSE06": {"mean_conductivity_at_300_K_W_per_m_K": {"pure": 334, "1e17 per cm³": 330, "1e18 per cm³": 308, "1e19 per cm³": 237, "1e20 per cm³": 110, "1e21 per cm³": 28.5}, "defects_per_cm3_that_lower_it_by": {"a tenth": 1.4e+18, "half": 3.7e+19}, "with_1e20_defects_per_cm3": {"fall_at_300_K_percent": 67, "added_thermal_resistivity_at_300_K_m_K_per_kW": 6.1, "conductivity_at_300_K_with_part_of_the_scattering_W_per_m_K": {"the change of mass alone": 122, "the change of the bonds alone": 167}, "other_conductivities_W_per_m_K": {"across c, at 300 K": {"pure": 342, "with_defects": 109}, "along c, at 300 K": {"pure": 320, "with_defects": 111}, "at 200 K": {"pure": 712, "with_defects": 135}, "at 400 K": {"pure": 216, "with_defects": 91.6}, "at 600 K": {"pure": 127, "with_defects": 68.3}, "with boundaries that limit free paths to 20 nm, at 300 K": {"pure": 36.8, "with_defects": 28.7}, "with boundaries that limit free paths to 100 nm, at 300 K": {"pure": 102, "with_defects": 57.6}, "with boundaries that limit free paths to 1000 nm, at 300 K": {"pure": 224, "with_defects": 82.2}}, "below_which_half_of_the_heat_is_carried_by_relaxation_times_at_300_K": {"frequency_THz": {"pure": 5.3}, "free_path_nm": {"pure": 280}}, "mean_scattering_rates_of_phonons_at_300_K_per_ns": {"2 THz": {"by_the_defects": 13, "by_their_mass_alone": 4.5, "by_their_bonds_alone": 0.9, "in_the_pure_crystal": 3.3}, "3 THz": {"by_the_defects": 760, "by_their_mass_alone": 59, "by_their_bonds_alone": 6.0, "in_the_pure_crystal": 7.1}, "4 THz": {"by_the_defects": 170, "by_their_mass_alone": 490, "by_their_bonds_alone": 32, "in_the_pure_crystal": 14}, "6 THz": {"by_the_defects": 83, "by_their_mass_alone": 100, "by_their_bonds_alone": 210, "in_the_pure_crystal": 32}, "8 THz": {"by_the_defects": 98, "by_their_mass_alone": 58, "by_their_bonds_alone": 90, "in_the_pure_crystal": 65}, "12 THz": {"by_the_defects": 85, "by_their_mass_alone": 74, "by_their_bonds_alone": 29, "in_the_pure_crystal": 150}}}, "lowest_resonance": {"frequency_THz": 2.9}, "the_guest's_neighbours": [{"to": "3 N", "distance_Å": 2.15, "stretching_constant_eV_per_Å2": 13.0}, {"to": "1 N", "distance_Å": 2.21, "stretching_constant_eV_per_Å2": 9.7}], "Al's_neighbours_in_the_pure_crystal": [{"to": "3 N", "distance_Å": 1.89, "stretching_constant_eV_per_Å2": 8.8}, {"to": "1 N", "distance_Å": 1.9, "stretching_constant_eV_per_Å2": 7.9}], "principal_stiffnesses_against_moving_that_atom_alone_eV_per_Å2": {"Gd": [21.1, 25.5, 25.5], "Al in the pure crystal": [20.6, 22.8, 22.8]}}, "PBEsol": {"mean_conductivity_at_300_K_W_per_m_K": {"pure": 308, "1e17 per cm³": 305, "1e18 per cm³": 284, "1e19 per cm³": 219, "1e20 per cm³": 102, "1e21 per cm³": 26.7}, "defects_per_cm3_that_lower_it_by": {"a tenth": 1.5e+18, "half": 3.8e+19}, "with_1e20_defects_per_cm3": {"fall_at_300_K_percent": 67, "added_thermal_resistivity_at_300_K_m_K_per_kW": 6.5, "conductivity_at_300_K_with_part_of_the_scattering_W_per_m_K": {"the change of mass alone": 114, "the change of the bonds alone": 155}, "other_conductivities_W_per_m_K": {"across c, at 300 K": {"pure": 314, "with_defects": 101}, "along c, at 300 K": {"pure": 297, "with_defects": 105}, "at 200 K": {"pure": 644, "with_defects": 125}, "at 400 K": {"pure": 201, "with_defects": 85.4}, "at 600 K": {"pure": 118, "with_defects": 63.6}, "with boundaries that limit free paths to 20 nm, at 300 K": {"pure": 35.5, "with_defects": 27.8}, "with boundaries that limit free paths to 100 nm, at 300 K": {"pure": 97.6, "with_defects": 55.2}, "with boundaries that limit free paths to 1000 nm, at 300 K": {"pure": 211, "with_defects": 78.3}}, "below_which_half_of_the_heat_is_carried_by_relaxation_times_at_300_K": {"frequency_THz": {"pure": 5.2}, "free_path_nm": {"pure": 260}}, "mean_scattering_rates_of_phonons_at_300_K_per_ns": {"2 THz": {"by_the_defects": 17, "by_their_mass_alone": 5.5, "by_their_bonds_alone": 1.0, "in_the_pure_crystal": 3.7}, "3 THz": {"by_the_defects": 750, "by_their_mass_alone": 82, "by_their_bonds_alone": 7.3, "in_the_pure_crystal": 7.8}, "4 THz": {"by_the_defects": 140, "by_their_mass_alone": 470, "by_their_bonds_alone": 42, "in_the_pure_crystal": 15}, "6 THz": {"by_the_defects": 80, "by_their_mass_alone": 81, "by_their_bonds_alone": 170, "in_the_pure_crystal": 36}, "8 THz": {"by_the_defects": 100, "by_their_mass_alone": 65, "by_their_bonds_alone": 82, "in_the_pure_crystal": 70}, "12 THz": {"by_the_defects": 76, "by_their_mass_alone": 70, "by_their_bonds_alone": 24, "in_the_pure_crystal": 180}}}, "lowest_resonance": {"frequency_THz": 2.8}, "the_guest's_neighbours": [{"to": "3 N", "distance_Å": 2.16, "stretching_constant_eV_per_Å2": 12.7}, {"to": "1 N", "distance_Å": 2.22, "stretching_constant_eV_per_Å2": 9.5}], "Al's_neighbours_in_the_pure_crystal": [{"to": "3 N", "distance_Å": 1.89, "stretching_constant_eV_per_Å2": 8.8}, {"to": "1 N", "distance_Å": 1.9, "stretching_constant_eV_per_Å2": 7.9}], "principal_stiffnesses_against_moving_that_atom_alone_eV_per_Å2": {"Gd": [20.5, 24.5, 24.5], "Al in the pure crystal": [19.6, 21.8, 21.8]}}}, "agreement": "At 300 K, 1e20 of these defects per cm³ lower the mean conductivity by 67% in r²SCAN, 67% in HSE06 and 67% in PBEsol. So the methods agree closely on the added resistivity, whose largest value is 1.07 times the smallest. Beside that of the Al that it replaces, the guest's mean stiffness is 8% higher in r²SCAN, 9% higher in HSE06 and 10% higher in PBEsol. In every method the change of mass alone scatters more than that of the bonds. The lowest resonance is at 3.0 THz in r²SCAN, 2.9 THz in HSE06 and 2.8 THz in PBEsol.", "structure": {"host": {"cell_in_Å": {"r²SCAN": {"a": 3.105, "c": 4.976}, "HSE06": {"a": 3.104, "c": 4.975}, "PBEsol": {"a": 3.113, "c": 4.982}}, "sites_in_r²SCAN": [["Al", "2b", 0.3333, 0.6667, 0.0017], ["N", "2b", 0.3333, 0.6667, 0.3833]], "starting_structure": "a measured one from the Crystallography Open Database"}, "the_guest's_place_in_r²SCAN_as_fractions_of_the_cell": [0.333, 0.666, 0.993], "nearby_atoms_in_r²SCAN_in_Å_from_the_guest_with_x_along_a_and_y_in_the_plane_of_a_and_b": [["Gd", 0.0, 0.0, 0.0], ["N", -1.8, -1.04, -0.65], ["N", 1.8, -1.04, -0.65], ["N", 0.0, 2.08, -0.65], ["N", 0.0, 0.0, 2.22], ["N", 0.0, 0.0, -2.96], ["Al", 1.62, -0.93, -2.5], ["Al", 0.0, 1.87, -2.5], ["Al", -1.61, -0.93, -2.5], ["Al", 1.61, -2.74, 0.04], ["Al", -3.17, -0.02, 0.04], ["Al", -1.6, -2.74, 0.04], ["Al", 1.58, -0.91, 2.61], ["Al", -1.57, 2.76, 0.04], ["Al", 3.18, -0.02, 0.04], ["Al", 1.57, 2.76, 0.04], ["Al", -1.58, -0.91, 2.61], ["Al", 0.0, 1.82, 2.61]]}, "notes": {"on all the methods": ["These values are for this defect alone, spread at random, with no clusters or precipitates. The higher concentrations may be far more than the crystal can dissolve.", "The 4f electrons of Gd are held in the core, as many as Gd³⁺ has.", "Spin–orbit coupling is left out.", "In r²SCAN, the added resistivity at 1e20 per cm³ changes by 1.9% without the finest mesh of wavevectors, by relaxation times, and by 1.9% if the second neighbours' own force constants come from the strain alone.", "The pure crystal's own force constants and scattering rates were calculated once beforehand, in 203 core-hours, which the runs below leave out."]}, "run_times": ["r²SCAN relaxation in VASP, 2 runs (72 to 192 atoms): 387 to 1,486 s each on 32 vCPUs (AMD EPYC, Intel Xeon).", "r²SCAN relaxation in VASP (72 atoms): 93 s on 16 vCPUs (AMD EPYC).", "r²SCAN force constants in VASP (72 atoms): 1,503 s on 16 vCPUs (Intel Xeon).", "the change in the force constants, and the supercell's stability, 4 runs: 1 to 3 s each on 4 vCPUs (AMD EPYC).", "r²SCAN force constants in VASP, 2 runs (192 atoms): 1,646 to 1,978 s each on 32 vCPUs (AMD EPYC).", "the T-matrix, and the Boltzmann equation in phono3py, 3 runs: 220 to 311 s each on 16 vCPUs (AMD EPYC, Intel Xeon).", "the scattering's phase shifts, for any resonances, 3 runs: 66 to 76 s each on 16 vCPUs (Intel Xeon).", "HSE06 relaxation in VASP (72 atoms): 555 s on 16 vCPUs (AMD EPYC).", "HSE06 force constants in VASP (72 atoms): 1,232 s on 16 vCPUs (Intel Xeon).", "PBEsol relaxation in VASP (72 atoms): 100 s on 16 vCPUs (AMD EPYC).", "PBEsol force constants in VASP (72 atoms): 299 s on 16 vCPUs (AMD EPYC)."]}